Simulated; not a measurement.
{"material": "amorphous Al₆₄La₁₈Y₁₈ oxide", "nominal_atomic_percent": {"Al": 25.6, "La": 7.2, "O": 60.0, "Y": 7.2}, "how_its_cells_were_made": "The learned potential PET-MAD-S 1.6 cooled 6 melts of about 100 atoms (starting temperature 3300 to 4100 K) at 73 to 91 K/ps, with its pressure corrected to DFT's, to 45% of their starting temperature, and then to 300 K in a few ps. VASP, in r²SCAN+rVV10 without spin, then relaxed each glass's atoms and volume at 0 K. Springs kept the hot anions from pairing. So fast a quench leaves more disorder than a real glass has, and the composition may really crystallise or unmix.", "cell": "Number 4 of 6. One cell's values scatter about the glass's.", "atoms_in_the_cell": {"Al": 25, "La": 8, "O": 60, "Y": 7}, "structure": {"method": "A learned potential's quench, last relaxed in r²SCAN+rVV10 by our DFT code.", "cubic_cell_side_angstrom": 10.909, "positions_angstrom": {"Al": [[3.29, 4.85, 1.45], [1.29, 5.82, 9.34], [6.71, 6.84, 3.25], [10.18, 5.53, 6.62], [3.62, 0.27, 1.44], [8.54, 9.83, 10.32], [5.06, 5.97, 7.54], [0.16, 4.14, 1.87], [5.34, 9.16, 3.8], [9.93, 7.18, 9.3], [7.19, 0.49, 8.06], [2.86, 0.46, 8.35], [0.45, 3.03, 4.78], [10.35, 0.48, 8.91], [1.02, 8.89, 3.11], [3.71, 8.05, 1.84], [6.25, 1.44, 3.62], [3.93, 7.12, 10.12], [4.55, 9.79, 6.98], [8.96, 0.95, 4.75], [3.47, 2.89, 3.64], [6.84, 1.03, 0.55], [9.31, 2.55, 7.05], [5.28, 10.09, 10.07], [2.87, 7.29, 7.15]], "La": [[10.78, 9.09, 6.11], [5.63, 3.46, 9.88], [7.44, 8.19, 6.71], [9.37, 3.94, 9.94], [0.07, 0.77, 1.69], [2.93, 3.44, 7.12], [6.75, 3.98, 5.77], [1.29, 9.21, 10.19]], "O": [[9.35, 0.46, 3.15], [1.98, 4.28, 9.08], [7.94, 10.59, 0.9], [3.38, 4.59, 3.22], [7.67, 1.97, 7.24], [0.63, 9.18, 1.45], [4.03, 3.56, 0.52], [3.58, 6.45, 0.82], [4.9, 2.28, 4.47], [6.86, 5.16, 3.66], [5.14, 0.22, 0.62], [4.09, 8.68, 0.06], [10.31, 8.31, 3.56], [2.31, 7.68, 2.96], [3.44, 5.71, 6.65], [10.2, 1.93, 5.64], [0.03, 2.89, 3.12], [0.35, 5.59, 2.97], [6.63, 4.99, 0.49], [4.37, 9.46, 5.2], [3.33, 0.31, 6.68], [10.84, 5.81, 8.24], [3.11, 1.53, 2.58], [10.66, 8.54, 8.44], [1.67, 4.46, 1.03], [9.49, 4.82, 1.25], [8.72, 10.62, 8.58], [2.28, 0.42, 0.28], [10.22, 2.18, 8.47], [4.47, 7.98, 7.34], [6.23, 10.27, 7.13], [6.46, 6.17, 6.55], [5.18, 7.66, 2.73], [6.4, 2.04, 2.0], [3.76, 9.8, 2.58], [0.55, 4.59, 5.7], [2.51, 7.1, 8.97], [5.18, 4.09, 7.61], [3.37, 2.03, 8.9], [8.78, 10.23, 5.44], [1.69, 7.64, 5.96], [1.17, 10.26, 4.18], [6.88, 8.2, 4.4], [5.2, 6.25, 9.32], [0.33, 6.67, 10.55], [6.75, 9.06, 9.87], [8.98, 4.24, 6.81], [7.75, 2.56, 10.84], [7.9, 7.36, 2.03], [6.3, 10.61, 3.51], [9.5, 7.08, 6.18], [8.46, 6.16, 9.26], [6.31, 0.79, 9.56], [3.97, 10.09, 8.82], [7.66, 2.12, 4.44], [2.19, 2.57, 4.9], [10.28, 10.72, 10.5], [10.91, 2.73, 0.42], [9.16, 8.19, 10.67], [1.12, 0.09, 8.41]], "Y": [[3.07, 0.19, 4.53], [1.9, 6.03, 4.34], [2.14, 2.7, 10.63], [8.31, 9.49, 3.1], [7.13, 7.02, 10.72], [7.59, 3.89, 1.99], [10.15, 7.01, 1.68]]}}, "density": {"method": "The volume that VASP's r²SCAN+rVV10 gave after the learned potential's quench.", "known_error": "It was 4% from the measured density (root mean square) in 45 oxide glasses and dense films.", "g_per_cm3": 4.31}, "thermal_conductivity": {"method": "Calculated by the harmonic theory of Allen and Feldman, in r²SCAN+rVV10 without spin, by our plane-wave PAW DFT code. That relaxed the cell's atoms again at its volume, to 0.003 eV/Å, and found its force constants by perturbation theory, at 500 eV and Γ. They were interpolated to 4×4×4 wavevectors, with the long-ranged forces of the Born charges. A mode's diffusivity sums its couplings to the others by the heat flux, and we gave that sum's delta function a Gaussian's standard deviation of 1.3 meV, which is four spacings of the lower half of the modes. The modes have Bose–Einstein statistics, and the structure is frozen at every temperature. Anharmonicity, the long free paths of sound waves, any electrons' heat and a film's interfaces are left out.", "known_error": "It usually reads low, and it failed its check on films. For about 55 bulk oxide glasses at room temperature, it gave a median 0.8 of the measured value, and 0.65 to 1.1 for eight in ten. About a quarter of those were measured as diffusivities, which we multiplied by our own heat capacities. For 19 oxide and nitride films the median was 0.8 too, but that range was 0.5 to 1.6, and it predicted the changes between one laboratory's films no better than assuming none. In–Zn and In–Ga–Zn oxides read 0.45 to 0.75, and no oxide of Hf or Zr could be checked. Other temperatures are nearly unchecked, and the cold values can be much lower still, as Si₃N₄'s was at 100 K.", "at_300_k_w_per_m_k": 0.896, "along_x_y_and_z_at_300_k_w_per_m_k": [0.901, 0.909, 0.88], "by_temperature_w_per_m_k": {"100 K": 0.413, "150 K": 0.594, "200 K": 0.729, "250 K": 0.826, "300 K": 0.896, "400 K": 0.986, "500 K": 1.04, "600 K": 1.07}}, "dielectric_response": {"method": "Perturbation theory in r²SCAN+rVV10 by our DFT code, on a shifted 2×2×2 mesh, with the ions' part from the harmonic modes at Γ. One soft mode can dominate that part in a cell.", "known_error": "These weren't themselves checked against measurements. In 356 oxide cells both constants were a median 2% above those of a method in VASP, whose static constant erred by about 25% against measured oxides. That one was 1.6 to 1.8 times too high for five of nine films with much La or Zr, and only 0.4 to 0.6 of the four highest measured constants, those of Nb₂O₅, SrTa₂O₆, LaLuO₃ and a bismuth borate.", "electronic_dielectric_constant": 3.3, "static_dielectric_constant": 14.1, "mean_born_charges_e": {"Al": 2.71, "La": 3.98, "O": -2.08, "Y": 3.57}}, "run_times": ["r²SCAN+rVV10 relaxation, perturbation theory with a field and Allen–Feldman sums in our DFT code (100 atoms): 456 s on 16 vCPUs (AMD EPYC)."]}